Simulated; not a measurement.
{"formula": "Fr2SnO3", "space_group": "Cmcm", "property": "refractive index and optical absorption", "method": {"name": "r²SCAN by independent particles, moved to HSE06's gap, without excitons, local fields, phonons or spin–orbit coupling", "program": "dft", "known_error": "In our tests on 54 crystals with direct gaps over 1.2 eV, it missed the refractive index measured below the gap by 3% on average, while Abbe numbers were about a quarter too high, and absorption near the edge was often only half the measured."}, "notes": ["The onsets share the error of HSE06's gap. In our tests on 31 oxides and halides of Zn, Cd, Ga, In, Ge, Sn or Sb, HSE06's gap was nearly always narrower than the measured one, by 0.55 eV on average.", "The remaining notes are on the crystal's structure and ground state.", "Nearly all the compounds of Fr from which the hull is built are copies of like elements' compounds, so a missing competing phase is likelier than usual.", "The gap in r²SCAN is typically 20 to 30% too narrow, by our tests."], "structure": {"cell": {"a": 11.582, "b": 7.971, "c": 5.867}, "sites": [["Fr", "8g", 0.1618, 0.1495, 0.25], ["Sn", "4c", 0, 0.5807, 0.25], ["O", "4c", 0, 0.8255, 0.25], ["O", "8e", 0.3853, 0, 0]], "relaxed_in": "r²SCAN", "starting_structure": "a guess, made by putting other elements into another crystal's structure, with its cell estimated from like compounds, by learned potentials and a fit to DFT's volumes"}, "values": {"refractive_index_at_long_wavelengths": 1.87, "electronic_permittivity": 3.49, "refractive_index_at_589_nm": 1.91, "refractive_index_at_589_nm_by_polarisation": {"along a": 1.9, "along b": 1.9, "along c": 1.92}, "birefringence_at_long_wavelengths": 0.016, "birefringence_at_589_nm": 0.018, "abbe_number": 30, "onset_of_direct_absorption_at_1_per_μm_eV": 3.96, "onset_above_band_gap_eV": 0.25, "onset_of_direct_absorption_at_10_per_μm_eV": 4.82, "direct_absorption_at_589_nm_per_μm": 0, "efficiency_of_an_ideal_solar_cell_0.5_μm_thick_by_direct_absorption_percent": 0.2}, "ground_state": {"method": "r²SCAN", "program": "dft", "energy_above_hull_meV_per_atom": 0, "magnetic_order": "none"}, "notes_on_the_results": {"notes": ["Every transition is moved up by 0.86 eV, which makes the least direct gap 3.71 eV, as in HSE06. That is also its band gap.", "The transition across r²SCAN's least direct gap, at Γ, is weak: its Kane energy 2|p|²/m is 0.91 eV, as a mean over polarisations (0.00 along a, 0.00 along b and 2.7 along c). The first transition at that point whose mean Kane energy is 1 eV or more lies 0.28 eV higher.", "Some polarisation reaches 1 per μm at 3.74 eV, and at 4.16 eV all of them do, a spread of 0.42 eV. By axis, it is first reached at 3.99 eV along a, 4.16 eV along b and 3.74 eV along c.", "Up to 11 eV, the mean ε₂, smoothed by 0.1 eV, has peaks of 1.9 at 5.6 eV, 2.5 at 7.5 eV and 2.8 at 9.1 eV."]}, "run_times": {"this_property": ["HSE06 single point with band energies (12 atoms, 36 k-points, bands at 5 k-points): 15 s on 32 vCPUs (Intel Xeon).", "r²SCAN single point with independent-particle optics, 2 runs (12 atoms, 72 k-points): 31 s (1 k-point for the optics, 24 empty bands) and 8.6 min (51 empty bands, k·p interpolation between the k-points) on 4 vCPUs (Intel Xeon).", "Together these used 44 vCPU-minutes."]}}